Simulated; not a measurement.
{"material": "amorphous SiO₂/largely crystalline HfO₂ with an oxide layer of 75% Nb and 25% Ta", "family": "dipole layers between amorphous silica and largely crystalline hafnia", "design": {"dopant": "Ta", "codopant": "Nb", "share": 75}, "added_cations_1e14_per_cm2": {"Nb": 5.44, "Ta": 1.81}, "method": "Learned potentials made this structure. NEP89 quenched the two films, and PET-MAD relaxed them, and then, with every mass set to 25 u, melted the middle of the stack at 5000 K, held it at 3200 K for 4.5 ps, cooled it to 1400 K in 9 ps and then to 100 K, and relaxed it. r²SCAN at 500 eV (PAW, Γ point, dipole correction) then relaxed it for up to 12 steps, towards 0.12 eV/Å. Atoms tagged 0 stayed where the potentials put them, and those tagged 2 moved as one body. The undoped stacks' and crystalline oxides' values were calculated beforehand in the DFT code, with the same PAW files. A threshold shift is the vacuum step of a blank, which is the same stack with a layer of HfO₂, less this stack's.", "check_against_measurements": "This method missed its check: for six elements, differences between mean shifts were 0.32 V off, where 0.25 was allowed and predicting no change gives 0.44. That supports a large change's direction, and not its size. The other quantities are unchecked. No measured shift was compared for Nb.", "limits": "There is no silicon channel, gate metal or fixed charge, and the layer was put at the interface by hand. The potentials have no explicit long-range electrostatics. PET-MAD's energies favour large dipoles more than r²SCAN's do, so it probably exaggerates differences between layers. The slab's free faces can set its gap. The melt's height is fixed by an assumed volume for each oxide, which the added thickness mostly repeats.", "note": "This is one small glass. Its step scatters from glass to glass by 0.6 to 1.2 V, depending on the layer, so only the mean of many is a prediction. A state's shares are as the DFT code divides it among the atoms, and another division would give other shares.", "zero_of_the_shifts": "The blank only adds HfO₂ to HfO₂, which should shift nothing, yet its vacuum step lies 0.26 ± 0.05 V from that of the stack with no layer, for an unknown cause. So the zero of these shifts is unsure by about that much, and those from the blank were mostly more negative than the measured ones.", "threshold_shift_of_all_cells_V": {"mean": -0.292, "standard_error": 0.065, "cells": 128, "mean_from_the_stack_with_no_layer": -0.027}, "r2SCAN": {"vacuum_step_hafnia_less_silica_eV": -1.82, "slab_gap_eV": 3.62, "highest_filled_state_shares": {"Si": 0.0, "O": 0.93, "Hf": 0.06, "Nb": 0.01, "Ta": 0.0}, "lowest_empty_state_shares": {"Si": 0.0, "O": 0.3, "Hf": 0.04, "Nb": 0.62, "Ta": 0.05}, "threshold_shift_V": 0.037, "largest_force_left_eV_per_angstrom": 0.069, "dopants": {"Nb": {"effective_coordination_number": 4.54, "oxygen_bond_angstrom": 1.907, "share_of_its_oxygens_on_Si": 0.23, "share_of_its_oxygens_on_Hf": 0.38}, "Ta": {"effective_coordination_number": 4.23, "oxygen_bond_angstrom": 1.878, "share_of_its_oxygens_on_Si": 0.0, "share_of_its_oxygens_on_Hf": 0.44}}, "Si_O_Si_bridges": 45, "oxygens_on_one_Si": 6, "O_O_bonds": 0}, "structure_from_the_learned_potentials": {"cell_angstrom": [10.5, 10.5, 30.0], "elements": "Si Si Si O O Si O Si O O O O O Si O Si O Si O O O Si O O Si O O O O O Si Si Si O Si Si O Si O O O O Si O Si O O O O O Si Si O O O Si Si O O O Si O O Si O O O O O O O O O O Hf O Hf Hf Hf O O Hf O O O O O O Hf Hf O Hf Hf O O Hf Hf O O Hf Hf Hf O O O Hf O Hf O Hf Hf O O O O O Hf O O Hf O O O O O O O O O O Hf O O O O O Hf O O Hf O O O Hf O O O Nb Ta Ta Nb O O O O O O O O Nb O O Nb O O Nb Nb O O O O O", "tags": "0111111110000101010111011111001000110011111001111100000000010000100101112111222211211221122121221212212121112212111211221111212112112221212222211111111111111111111111111111", "positions_angstrom": [[6.223, 4.49, 6.638], [6.41, 4.399, 9.702], [8.552, 2.487, 10.538], [4.067, 3.094, 12.385], [8.621, 6.02, 12.949], [1.432, 5.616, 10.624], [1.035, 5.003, 9.2], [10.154, 5.506, 13.106], [0.159, 5.419, 11.592], [4.187, 0.811, 5.987], [7.568, 8.087, 6.089], [6.368, 3.982, 8.166], [7.666, 4.291, 5.89], [5.102, 7.271, 12.44], [9.73, 7.758, 7.57], [4.625, 1.633, 12.047], [4.166, 2.169, 8.181], [7.412, 0.764, 12.323], [9.373, 4.705, 7.824], [8.71, 1.673, 11.93], [3.875, 0.511, 12.918], [3.109, 9.636, 12.612], [4.89, 8.663, 6.442], [1.843, 9.638, 13.627], [8.018, 7.49, 12.627], [7.198, 5.784, 9.801], [7.924, 7.823, 11.034], [7.095, 10.394, 10.959], [3.679, 10.112, 8.281], [10.27, 10.38, 7.298], [7.489, 0.146, 9.376], [9.988, 9.17, 8.311], [6.169, 7.696, 6.898], [6.127, 0.39, 8.463], [6.747, 7.304, 10.008], [4.098, 4.548, 11.699], [9.416, 6.224, 5.54], [9.2, 7.764, 6.035], [9.84, 3.356, 10.217], [2.578, 4.781, 11.332], [4.002, 8.325, 12.946], [0.352, 8.619, 11.706], [1.427, 8.632, 10.485], [8.571, 9.499, 8.988], [10.389, 3.931, 8.837], [5.362, 7.476, 10.844], [8.358, 1.502, 9.275], [7.216, 3.37, 10.63], [1.973, 7.11, 10.38], [9.003, 8.488, 13.477], [9.216, 4.729, 6.194], [3.746, 9.859, 6.661], [6.428, 7.874, 8.521], [5.076, 3.48, 6.032], [2.205, 9.547, 6.12], [0.645, 10.102, 5.964], [0.906, 2.618, 6.295], [0.977, 9.071, 8.932], [0.717, 1.18, 5.492], [4.936, 4.528, 10.32], [3.995, 2.358, 6.561], [5.842, 6.102, 6.599], [2.51, 2.918, 6.169], [4.596, 0.791, 8.944], [4.503, 1.147, 10.501], [0.59, 2.769, 7.915], [10.373, 3.712, 5.618], [2.632, 9.58, 11.052], [10.183, 8.895, 5.269], [6.505, 7.553, 13.216], [6.145, 1.72, 12.524], [4.642, 5.73, 12.679], [9.752, 4.648, 22.909], [4.712, 1.074, 17.876], [7.764, 4.716, 19.176], [4.527, 3.049, 20.924], [1.003, 0.513, 23.202], [6.252, 8.421, 24.299], [2.748, 3.174, 24.301], [6.252, 9.895, 22.909], [2.79, 8.54, 18.927], [9.735, 2.75, 20.861], [6.251, 1.922, 22.716], [0.763, 0.857, 21.072], [4.355, 5.889, 21.116], [4.5, 1.878, 24.674], [1.002, 1.883, 24.674], [0.595, 8.487, 15.754], [6.316, 1.794, 20.57], [9.752, 3.176, 24.301], [2.753, 9.898, 22.915], [9.781, 6.924, 20.355], [6.249, 3.173, 24.3], [3.055, 7.032, 16.515], [1.002, 7.131, 24.674], [9.755, 8.426, 24.303], [4.838, 6.662, 17.432], [2.752, 1.925, 22.715], [4.32, 0.636, 21.045], [4.501, 0.511, 23.2], [4.499, 5.759, 23.194], [2.691, 2.015, 20.59], [6.255, 7.171, 22.712], [1.161, 6.016, 20.951], [7.998, 1.878, 24.672], [4.5, 9.913, 19.343], [8.118, 8.904, 16.111], [9.814, 9.993, 20.402], [8.003, 7.128, 24.668], [1.001, 5.764, 23.198], [6.47, 7.584, 20.463], [0.998, 4.325, 24.727], [7.805, 3.353, 20.717], [9.772, 4.786, 19.707], [6.144, 3.135, 18.865], [4.5, 4.319, 24.722], [1.31, 4.785, 19.079], [0.69, 6.879, 18.386], [9.758, 1.927, 22.717], [2.752, 8.423, 24.301], [2.797, 9.743, 16.676], [6.049, 5.877, 19.18], [0.632, 4.257, 17.211], [8.329, 0.877, 21.09], [8.0, 4.32, 24.723], [8.196, 4.463, 17.246], [9.754, 9.898, 22.914], [8.331, 8.541, 20.577], [5.566, 8.214, 18.542], [6.251, 4.645, 22.909], [2.827, 7.32, 20.591], [6.322, 2.035, 15.683], [4.503, 7.126, 24.668], [2.75, 7.175, 22.714], [9.762, 7.177, 22.715], [10.067, 9.958, 18.424], [8.0, 5.76, 23.196], [0.572, 8.486, 20.679], [2.748, 4.647, 22.912], [8.001, 0.509, 23.201], [4.504, 9.568, 24.726], [8.0, 9.57, 24.726], [1.004, 9.573, 24.731], [4.517, 4.48, 19.588], [0.725, 6.651, 13.699], [6.401, 6.653, 16.246], [4.597, 8.457, 20.856], [9.706, 4.181, 16.049], [2.683, 0.985, 17.163], [8.125, 7.16, 16.709], [5.199, 2.68, 16.95], [4.798, 4.596, 17.296], [8.432, 6.865, 18.575], [0.895, 1.195, 16.736], [9.334, 6.213, 15.719], [3.514, 2.385, 16.112], [3.108, 5.931, 19.005], [5.461, 9.728, 15.735], [7.807, 0.641, 17.262], [0.37, 8.445, 13.768], [10.212, 4.281, 14.142], [7.913, 6.052, 21.014], [1.741, 8.055, 17.257], [6.341, 0.058, 19.677], [9.654, 2.135, 18.955], [9.596, 1.071, 17.482], [6.975, 0.006, 15.587], [1.143, 3.406, 20.702], [2.868, 3.357, 18.945], [9.311, 2.381, 15.957], [2.595, 0.662, 19.06], [7.588, 0.06, 13.754]]}, "structure_after_r2SCAN": {"cell_angstrom": [10.5, 10.5, 30.0], "elements": "Si Si Si O O Si O Si O O O O O Si O Si O Si O O O Si O O Si O O O O O Si Si Si O Si Si O Si O O O O Si O Si O O O O O Si Si O O O Si Si O O O Si O O Si O O O O O O O O O O Hf O Hf Hf Hf O O Hf O O O O O O Hf Hf O Hf Hf O O Hf Hf O O Hf Hf Hf O O O Hf O Hf O Hf Hf O O O O O Hf O O Hf O O O O O O O O O O Hf O O O O O Hf O O Hf O O O Hf O O O Nb Ta Ta Nb O O O O O O O O Nb O O Nb O O Nb Nb O O O O O", "tags": "0111111110000101010111011111001000110011111001111100000000010000100101112111222211211221122121221212212121112212111211221111212112112221212222211111111111111111111111111111", "positions_angstrom": [[6.223, 4.49, 6.638], [6.315, 4.343, 9.716], [8.546, 2.485, 10.529], [3.87, 3.004, 12.404], [8.456, 6.068, 12.784], [1.389, 5.638, 10.606], [1.053, 4.99, 9.184], [9.982, 5.57, 12.982], [0.049, 5.513, 11.488], [4.187, 0.811, 5.987], [7.568, 8.087, 6.089], [6.368, 3.982, 8.166], [7.666, 4.291, 5.89], [4.958, 7.208, 12.41], [9.73, 7.758, 7.57], [4.544, 1.592, 12.041], [4.166, 2.169, 8.181], [7.31, 0.82, 12.28], [9.373, 4.705, 7.824], [8.655, 1.677, 11.937], [3.934, 0.385, 12.92], [3.041, 9.579, 12.63], [4.89, 8.663, 6.442], [1.737, 9.646, 13.592], [7.851, 7.546, 12.544], [6.997, 5.768, 9.891], [7.755, 7.889, 10.967], [7.037, 10.437, 10.927], [3.679, 10.112, 8.281], [10.27, 10.38, 7.298], [7.492, 0.151, 9.361], [9.988, 9.17, 8.311], [6.169, 7.696, 6.898], [6.127, 0.39, 8.463], [6.585, 7.299, 10.006], [3.99, 4.454, 11.705], [9.416, 6.224, 5.54], [9.2, 7.764, 6.035], [9.844, 3.349, 10.22], [2.477, 4.802, 11.399], [3.804, 8.182, 12.962], [0.272, 8.64, 11.617], [1.418, 8.633, 10.461], [8.571, 9.499, 8.988], [10.389, 3.931, 8.837], [5.182, 7.474, 10.815], [8.375, 1.499, 9.267], [7.212, 3.362, 10.604], [1.965, 7.116, 10.372], [8.83, 8.573, 13.336], [9.216, 4.729, 6.194], [3.746, 9.859, 6.661], [6.428, 7.874, 8.521], [5.076, 3.48, 6.032], [2.205, 9.547, 6.12], [0.645, 10.102, 5.964], [0.906, 2.618, 6.295], [0.977, 9.071, 8.932], [0.717, 1.18, 5.492], [4.824, 4.336, 10.324], [3.995, 2.358, 6.561], [5.842, 6.102, 6.599], [2.51, 2.918, 6.169], [4.596, 0.791, 8.944], [4.43, 1.122, 10.495], [0.59, 2.769, 7.915], [10.373, 3.712, 5.618], [2.601, 9.574, 11.061], [10.183, 8.895, 5.269], [6.353, 7.572, 13.167], [6.072, 1.826, 12.443], [4.615, 5.635, 12.642], [9.239, 4.62, 22.639], [4.219, 1.141, 17.698], [7.261, 4.703, 18.926], [4.039, 3.008, 20.628], [0.49, 0.484, 22.932], [5.739, 8.393, 24.029], [2.235, 3.146, 24.031], [5.739, 9.867, 22.64], [2.261, 8.542, 18.738], [9.231, 2.751, 20.609], [5.738, 1.894, 22.446], [0.26, 0.84, 20.814], [3.838, 5.838, 20.852], [3.987, 1.85, 24.404], [0.489, 1.855, 24.404], [0.171, 8.62, 15.61], [5.821, 1.764, 20.287], [9.238, 3.148, 24.031], [2.24, 9.87, 22.646], [9.275, 6.912, 20.113], [5.736, 3.145, 24.031], [2.54, 7.043, 16.289], [0.489, 7.103, 24.405], [9.242, 8.397, 24.033], [4.346, 6.64, 17.147], [2.239, 1.897, 22.446], [3.81, 0.604, 20.778], [3.988, 0.483, 22.931], [3.986, 5.731, 22.924], [2.182, 1.994, 20.321], [5.742, 7.143, 22.442], [0.656, 5.997, 20.702], [7.484, 1.85, 24.402], [3.981, 9.889, 19.079], [7.637, 8.788, 15.959], [9.316, 9.983, 20.137], [7.49, 7.1, 24.398], [0.488, 5.736, 22.928], [5.979, 7.587, 20.173], [0.485, 4.297, 24.458], [7.3, 3.338, 20.471], [9.268, 4.765, 19.462], [5.694, 3.132, 18.589], [3.987, 4.291, 24.452], [0.809, 4.767, 18.847], [0.174, 6.868, 18.164], [9.245, 1.899, 22.448], [2.239, 8.395, 24.031], [2.407, 9.748, 16.52], [5.54, 5.86, 18.918], [0.164, 4.241, 16.982], [7.819, 0.861, 20.82], [7.487, 4.292, 24.454], [7.729, 4.596, 16.965], [9.241, 9.869, 22.644], [7.836, 8.534, 20.316], [5.039, 8.186, 18.272], [5.738, 4.617, 22.639], [2.337, 7.282, 20.347], [5.898, 1.95, 15.494], [3.99, 7.098, 24.398], [2.237, 7.146, 22.444], [9.249, 7.149, 22.445], [9.672, 9.968, 18.177], [7.487, 5.732, 22.927], [0.049, 8.472, 20.44], [2.235, 4.619, 22.643], [7.488, 0.481, 22.931], [3.991, 9.54, 24.456], [7.487, 9.541, 24.457], [0.491, 9.545, 24.461], [4.014, 4.455, 19.311], [0.507, 6.705, 13.646], [5.902, 6.595, 15.973], [4.103, 8.426, 20.596], [9.278, 4.198, 15.794], [2.225, 0.999, 16.913], [7.65, 7.019, 16.475], [4.742, 2.674, 16.68], [4.297, 4.576, 17.042], [7.91, 6.852, 18.361], [0.446, 1.2, 16.43], [8.95, 6.214, 15.454], [3.093, 2.335, 15.806], [2.598, 5.912, 18.746], [5.019, 9.668, 15.538], [7.394, 0.577, 17.083], [0.194, 8.517, 13.626], [9.972, 4.294, 13.963], [7.392, 6.032, 20.75], [1.25, 8.061, 17.085], [5.833, 0.002, 19.423], [9.181, 2.141, 18.699], [9.172, 1.07, 17.228], [6.558, -0.089, 15.436], [0.65, 3.392, 20.46], [2.357, 3.334, 18.675], [8.814, 2.412, 15.742], [2.075, 0.655, 18.806], [7.333, 0.05, 13.682]]}, "run_times": ["melt and quench of 2 cells with the learned potential PET-MAD, 64 runs (172 atoms): 2,526 to 6,703 s each on 4 vCPUs (AMD EPYC, Intel Xeon).", "r²SCAN relaxation, 128 runs (172 atoms): 105 to 1,336 s each on 16 vCPUs (AMD EPYC, Intel Xeon).", "HSE06 single point, 4 runs (172 atoms): 536 to 884 s each on 16 vCPUs (AMD EPYC)."]}